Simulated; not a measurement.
{"formula": "Ge(TeO3)2", "space_group": "P2_1/c", "property": "point defect", "of": {"defect": "interstitial Ge"}, "method": {"name": "DD-RSH-CAM supercell at one k-point, with the atoms held where r²SCAN left them after a search in PBEsol, and corrected for its size", "program": "VASP 6.6.1, with our DFT code for the band gap and the permittivities, and pydefect 0.10.1 for the correction", "known_error": "This sort of defect wasn't checked systematically, but donors' levels deeper than 0.1 eV were 0.4 eV from measured ones on average, and anion vacancies' 0.2 eV."}, "notes": ["Charges from +4 to 0 were calculated, in a supercell of 72 atoms whose images lie 10.5 Å apart. There, at one mean-value k-point, away from Γ, VASP relaxed 19 defect structures with PBEsol, and then, with r²SCAN, the best at each charge that the defect held. A relaxation stops, often at its first step in the second functional, once it is predicted to gain under 4 meV more in the first or 8 meV in the second, and that gain is counted. One that runs out of steps may have up to 50 meV left. The size correction (after Kumagai and Oba) uses a static permittivity of 7.6 to 9.2 by axis.", "Each charge's spin was chosen at a k-point that splits degenerate levels, and in PBEsol unless another came close there, so a higher one may be the true one. Only its likeliest places were calculated, so a lower one may have been missed. Only the nearest neighbours are listed, so longer bonds may be left out.", "The remaining notes are on the crystal's structure and ground state.", "The gap in r²SCAN is typically 20 to 30% too narrow, by our tests."], "caution": "Some of these results are doubtful; see the notes after them.", "values": {"host_band_gap_eV": 6.82, "stable_charges": [4, 2, 1, 0], "further_charges_may_be_stable": true, "transition_levels": [{"charges": "+4/+2", "above_valence_band_eV": 1.66, "below_conduction_band_eV": 5.16}, {"charges": "+2/+1", "above_valence_band_eV": 3.46, "below_conduction_band_eV": 3.36}, {"charges": "+1/0", "above_valence_band_eV": 3.69, "below_conduction_band_eV": 3.14}]}, "structure": {"cell": {"a": 5.249, "b": 7.129, "c": 8.955, "beta": 124.51}, "sites": [["Ge", "2a", 0, 0, 0], ["Te", "4e", 0.3, 0.1565, 0.7804], ["O", "4e", 0.1867, 0.0877, 0.2383], ["O", "4e", 0.2742, 0.7076, 0.588], ["O", "4e", 0.2882, 0.1477, 0.9887]], "relaxed_in": "r²SCAN", "starting_structure": "a measured one from the Crystallography Open Database"}, "ground_state": {"method": "r²SCAN", "program": "our DFT code", "energy_above_hull_meV_per_atom": 0, "magnetic_order": "none"}, "notes_on_the_results": {"notes": ["VASP then ran DD-RSH-CAM on five of the defect's structures and on the perfect cell, with the atoms held. Those are the states that were stable in r²SCAN or might become so, and the hybrid hasn't tested any other charge. The valence-band top is the perfect cell's highest level, moved by r²SCAN's step from its k-point to the true top, and the gap of 6.8 eV is DD-RSH-CAM's by our DFT code. These values leave out spin–orbit coupling, which narrows the ground state's gap by 0.09 eV. DD-RSH-CAM's share of exact exchange falls from 100% at short range to 27% at long range, which is the inverse of the crystal's electronic permittivity, and is half way between at 0.4 Å.", "As the Fermi level rises through the gap, the defect's charge goes from +4 to +2, then +1, then 0. (+4/+2) lies 1.66 eV above the valence-band top and 5.16 eV below the conduction-band bottom. It takes more than one electron at once (negative U), and there the charge +3 lies 0.49 eV higher. (+2/+1) lies 3.46 eV above the valence-band top and 3.36 eV below the conduction-band bottom. (+1/0) lies 3.69 eV above the valence-band top and 3.14 eV below the conduction-band bottom. No negative state was found to be stable in the gap.", "Counting from the valence-band top, the study from r²SCAN's energies, in HSE06's gap of 5.4 eV, has (+4/+2) at 0.87 eV; (+2/+1) at 2.71 eV; (+1/0) at 2.85 eV. That puts (+4/+2) 4.51 eV, (+2/+1) 2.67 eV and (+1/0) 2.53 eV below HSE06's conduction-band bottom.", "At a charge of +2, it has 3 O at 1.97 to 2.13 Å. At a charge of +1, with one unpaired electron and 66% of the atoms' spin on one Te and one Ge, it has 1 O at 1.80 Å, and one Te atom has moved 1.3 Å away from it. At a charge of 0, it has 1 O at 1.84 Å, and one Te atom has moved 1.3 Å away from it. At a charge of +4, it has 5 O at 1.84 to 2.00 Å, and one O atom has moved 0.9 Å towards it.", "At a charge of +1, DD-RSH-CAM leaves a force of 1.3 eV/Å, net of any in the perfect cell, on an atom, so that state might gain up to some tenths of an eV by relaxing.", "At a charge of +4 at least one starting structure didn't settle, or rearranged the whole cell, and is left out. No run was made at a negative charge, since the search stops where PBEsol shows no level of the defect's own for more electrons, so such a state isn't ruled out.", "The charge +1 is stable by only 0.11 eV, which is within this method's error, so it may not be stable at all. In our tests on nine oxides of Zn, Cd or main-group metals, DD-RSH-CAM's gap was always wider than the measured one, by 0.7 eV on average. So this gap may be too wide, and levels may lie nearer one edge or both than is given."]}, "run_times": {"this_property": ["Our DFT code, r²SCAN DFPT permittivity and Born charges with their ground state (18 atoms, 36 k-points, further k-points of its own for the field's response): 12 s on 16 vCPUs (AMD EPYC).", "Our DFT code, RPA@r²SCAN dielectric matrix at one q-point with its ground state (18 atoms, 2 k-points, 1,152 empty bands, 150 eV screening cutoff): 29 s on 16 vCPUs (AMD EPYC).", "Our DFT code, DD-RSH-CAM single point (18 atoms, 24 k-points): 55 s on 16 vCPUs (AMD EPYC).", "Our DFT code, DD-RSH-CAM's screened stand-in single point with band energies (18 atoms, 24 k-points, bands at 4 k-points): 1.9 min on 16 vCPUs (AMD EPYC).", "Our DFT code, r²SCAN single point (18 atoms, 36 k-points): 9 s on 4 vCPUs (AMD EPYC).", "Our DFT code, HSE06 single point with band energies (18 atoms, 24 k-points, bands at 4 k-points): 73 s on 16 vCPUs (AMD EPYC).", "Our DFT code, r²SCAN single point with band energies (18 atoms, 64 k-points, bands at 4 k-points): 19 s on 4 vCPUs (AMD EPYC).", "Our DFT code, r²SCAN DFPT Γ-point phonons, permittivity and Born charges with their ground state (18 atoms, 36 k-points, further k-points of its own for the field's response): 38 s on 16 vCPUs (AMD EPYC).", "pydefect, finite-size charge corrections, 22 runs: 2 to 4 s each on 4 vCPUs, summing to 49 s.", "Its runs, timed or not, include those on the perfect crystal, and the semilocal search for the defect's structures."]}}